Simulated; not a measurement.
{"formula": "NbNiRhIn", "space_group": "F-43m", "property": "plasma frequency and Fermi velocity", "method": {"name": "r²SCAN", "program": "The DFT code and BoltzTraP2 26.3.1", "known_error": "In our tests on 28 metals, its plasma frequencies missed the measured ones by 13% in the median and were mostly too high, most of all in the magnets Fe and FeSn, at 1.7 and 2.6 times the measured."}, "notes": ["BoltzTraP2 interpolated the bands from 286 irreducible k-points. The sums over the Fermi surface are at 300 K, without spin–orbit coupling. The plasma frequency is Drude's, unscreened. All electrons are taken to have one mean free path λ, which isn't calculated. Correlations that make electrons heavier are left out.", "These are the figures of the magnetic order that is given, and can change much with that order.", "The remaining notes are on the crystal's structure and ground state.", "r²SCAN can give a metal moments that are too large, or that the real one lacks, and can choose the wrong order."], "structure": {"cell": {"a": 6.282}, "sites": [["Nb", "4a", 0, 0, 0], ["Ni", "4c", 0.25, 0.25, 0.25], ["Rh", "4d", 0.75, 0.75, 0.75], ["In", "4b", 0.5, 0.5, 0.5]], "relaxed_in": "r²SCAN", "starting_structure": "a calculated one from the Open Quantum Materials Database"}, "values": {"plasma_frequency_eV": 2.47, "rms_fermi_velocity_1e5_m_per_s": 2.18, "resistivity_times_mean_free_path_1e-16_ohm_m2": 18.6, "spin_polarisation_of_current_percent": -69}, "ground_state": {"method": "r²SCAN", "program": "dft", "energy_above_hull_meV_per_atom": 96, "magnetic_order": "ferromagnetic"}, "notes_on_the_results": {"notes": ["The mean plasma frequency is 0.97 eV for the majority spin and 2.27 eV for the minority spin, which add in squares. In these sums the two spins have 0.17 and 0.59 states per eV and atom, with root-mean-square velocities of 1.81 and 2.27 × 10⁵ m/s. With one relaxation time, the current's spin polarisation is 69%, in favour of the minority spin."]}, "run_times": {"this_property": ["r²SCAN single point with band energies, 3 runs (4 atoms, 15×15×15 k-mesh, spin-polarised): from 14 s (bands at 56 k-points) to 28 s (bands at 286 k-points) on 4 vCPUs (AMD EPYC), summing to 64 s.", "r²SCAN single point with band energies, 2 runs (4 atoms, 15×15×15 k-mesh, bands at 320 k-points, spin-polarised): 16 s each on 16 vCPUs (AMD EPYC).", "BoltzTraP2, band interpolation and Boltzmann transport, 3 runs (4 atoms, 9 bands): from 6 s (120 irreducible k-points) to 8 s (286 irreducible k-points) on 4 vCPUs, summing to 21 s.", "Together these used 14 vCPU-minutes."]}}